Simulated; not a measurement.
{"material": "CoSn₂ on GaAs(110)", "family": "metallic compounds on III–V and II–VI semiconductors", "design": {"semiconductor": "GaAs", "face": "(110)", "contact": "CoSn2"}, "name": "CoSn₂ on GaAs(110)", "semiconductor": "GaAs", "semiconductor_face": "(110)", "contact": "CoSn2", "contact_structure": "relaxed from COD 1524261", "contact_space_group": "I4/mcm", "spin": "none, so any magnetic order is left out", "terminating_element": null, "segregated_element": null, "method": "Periodic cells of alternating semiconductor and contact, each with two interfaces and its own orientation of the contact, which takes the strain. The learned potential PET-MAD chose each cell's endings and arrangement. Our DFT code then relaxed all but the semiconductor's middle in r²SCAN (PAW, 480 eV). A barrier joins r²SCAN's Fermi level to the bulk's HSE06 band edges through the electrostatic potential in that middle, with spin–orbit coupling in the valence edge. It and the interface energy are means of the cell's two interfaces. The interface energy is against the bulk semiconductor and the strained contact, whose strain energy is the learned potential's, at the chemical potentials given, which are in the middle of any range that is left free, and against the pure element for any added atoms. That with no reservoir has each cell at the potentials that favour it least, of those that the two crystals allow. A relaxation has settled once its forces are under 0.12 eV/Å and the next step promises under 0.03 eV, or once they are under 0.35 eV/Å and two steps have gained under 0.03 eV.", "check_against_measurements": {"summary": "This method failed its comparison with measurements on such contacts. Against 47 published barriers of cleanly laid contacts on III–V crystals, nearly all pure metals and two on an antimony-covered face, it was 0.30 eV off (root mean square), and 0.19 eV too low on average. The difference between two contacts on one crystal was 0.22 eV off, which is worse than the 0.17 eV of predicting none, though the difference between two semiconductors under one metal did beat that. These compounds, the ordered alloys and interface energies are unchecked. So these values are this method's, and aren't known to be a real contact's.", "properties": {}}, "notes": ["with one cell, the barrier is that of the arrangement found, and another search could give a different one", "arsenic's chemical potential is against its layers as r²SCAN relaxed them, which lie much further apart than in grey arsenic", "every interface is clean and at 0 K; the search lets the outer 3 to 4 Å of each crystal mix, which for a reactive metal can take up most or all of the contact, as that may be only 11 Å thick", "the search is short and can miss the lowest arrangement, and the barriers have no image lowering or band bending", "the k-mesh is shifted to leave out the zone's centre, so states at a band's very edge aren't sampled; a negative barrier means that the Fermi level lies in the band, and its size is rough", "VASP supplied the band edges' small steps from the k-mesh to the true extrema, and the spin–orbit shift"], "electron_barrier_eV": 0.6, "hole_barrier_eV": 0.63, "hse06_band_gap_eV": 1.23, "interface_energy_J_per_m2": 0.74, "interface_energy_with_no_reservoir_J_per_m2": 0.74, "values_are": "means over the cells", "cells_without_a_result": 0, "barrier_standard_error_eV": 0.14, "barrier_standard_error_is": "from the 0.14 eV by which such a contact's cells usually scatter", "chemical_potentials_against_the_elements_eV": {"Ga": -0.45, "As": -0.45, "Co": 0.03, "Sn": 0.03}, "cells": [{"contact_face": "(100)", "contact_strains_percent": [4.4, -4.7], "area_angstrom2": 68.2, "formula": "As39Co16Ga39Sn40", "electron_barrier_eV": 0.6, "hole_barrier_eV": 0.63, "interface_energy_J_per_m2": 0.74, "k_mesh": [6, 2, 1], "largest_force_eV_per_angstrom": 0.057, "relaxation_settled": true, "thickest_mixed_layer_angstrom": 0.0, "contact_atoms": 56, "contact_atoms_over_3.6_angstrom_from_the_semiconductors": 44, "structure_from_the_learned_potential": {"lattice_angstrom": [[0.0, 5.671, 0.0], [-12.029, 0.0, 0.0], [-3.012, -0.02, 42.324]], "species": ["Sn", "Sn", "Sn", "Sn", "Co", "Co", "Co", "Co", "Sn", "Sn", "Sn", "Sn", "Sn", "Sn", "Sn", "Sn", "As", "Ga", "Ga", "As", "As", "Ga", "As", "As", "As", "Ga", "Ga", "Ga", "Ga", "Ga", "Ga", "As", "As", "As", "Ga", "As", "Ga", "As", "Ga", "As", "Ga", "As", "Ga", "As", "Ga", "As", "Ga", "As", "Ga", "As", "Ga", "As", "Ga", "As", "Ga", "As", "Ga", "As", "Ga", "As", "Ga", "As", "Ga", "As", "Ga", "As", "Ga", "As", "Ga", "As", "Ga", "As", "Ga", "As", "Ga", "As", "As", "As", "As", "Ga", "Ga", "Ga", "Ga", "Ga", "Ga", "As", "As", "As", "Ga", "As", "As", "Ga", "Ga", "As", "Sn", "Sn", "Sn", "Sn", "Sn", "Sn", "Sn", "Sn", "Co", "Co", "Co", "Co", "Sn", "Sn", "Sn", "Sn", "Sn", "Sn", "Sn", "Sn", "Co", "Co", "Co", "Co", "Sn", "Sn", "Sn", "Sn", "Sn", "Sn", "Sn", "Sn", "Co", "Co", "Co", "Co", "Sn", "Sn", "Sn", "Sn"], "cartesian_positions_angstrom": [[-7.894, 4.884, -17.608], [-5.894, 2.064, -17.564], [-11.923, 2.052, -17.413], [-1.885, 4.902, -17.462], [-9.879, 0.6, -16.478], [-3.926, 0.701, -16.403], [-9.88, 3.46, -16.369], [-3.887, 3.463, -16.359], [-5.821, 4.875, -15.461], [-7.953, 2.03, -15.43], [-11.806, 4.83, -15.241], [-1.969, 2.118, -14.924], [-8.596, 4.894, -14.527], [-5.125, 2.024, -14.446], [-10.848, 1.911, -14.37], [-2.858, 4.997, -14.415], [0.011, 4.386, -12.142], [-1.962, 2.894, -12.057], [-5.908, 2.9, -11.986], [-8.082, 4.13, -12.005], [-3.956, 4.37, -11.98], [-10.173, 2.829, -11.868], [-6.005, 1.412, -10.048], [-1.964, 1.446, -10.06], [-10.054, 1.352, -9.979], [-8.023, 5.668, -10.051], [-0.031, 5.617, -10.035], [-3.957, 5.734, -9.976], [-6.016, 2.839, -8.02], [-1.995, 2.834, -8.022], [-10.026, 2.833, -8.007], [-8.017, 4.254, -8.038], [-4.004, 4.254, -8.023], [-0.001, 4.243, -8.014], [0.0, 0.0, -6.015], [-2.005, 1.418, -6.015], [-8.019, 0.0, -6.015], [-10.024, 1.418, -6.015], [-4.01, 0.0, -6.015], [-6.015, 1.418, -6.015], [-10.024, 2.835, -4.01], [0.0, 4.253, -4.01], [-6.015, 2.835, -4.01], [-8.019, 4.253, -4.01], [-2.005, 2.835, -4.01], [-4.01, 4.253, -4.01], [-8.019, 0.0, -2.005], [-10.024, 1.418, -2.005], [-4.01, 0.0, -2.005], [-6.015, 1.418, -2.005], [0.0, 0.0, -2.005], [-2.005, 1.418, -2.005], [-6.015, 2.835, 0.0], [-8.019, 4.253, 0.0], [-2.005, 2.835, 0.0], [-4.01, 4.253, 0.0], [-10.024, 2.835, 0.0], [-12.029, 4.253, 0.0], [-4.01, 0.0, 2.005], [-6.015, 1.418, 2.005], [0.0, 0.0, 2.005], [-2.005, 1.418, 2.005], [-8.019, 0.0, 2.005], [-10.024, 1.418, 2.005], [-2.005, 2.835, 4.01], [-4.01, 4.253, 4.01], [-10.024, 2.835, 4.01], [-12.029, 4.253, 4.01], [-6.015, 2.835, 4.01], [-8.019, 4.253, 4.01], [0.0, 0.0, 6.015], [-2.005, 1.418, 6.015], [-8.019, 0.0, 6.015], [-10.024, 1.418, 6.015], [-4.01, 0.0, 6.015], [-6.015, 1.418, 6.015], [-0.005, 4.242, 8.013], [-4.009, 4.253, 8.023], [-8.02, 4.254, 8.037], [-10.03, 2.833, 8.007], [-2.001, 2.834, 8.021], [-6.019, 2.837, 8.021], [-3.964, 5.731, 9.979], [-0.039, 5.618, 10.032], [-8.029, 5.672, 10.048], [-10.062, 1.352, 9.978], [-1.972, 1.445, 10.059], [-6.01, 1.412, 10.052], [-10.186, 2.832, 11.864], [-3.967, 4.37, 11.987], [-8.095, 4.13, 12.0], [-5.92, 2.902, 11.99], [-1.973, 2.896, 12.052], [-0.001, 4.387, 12.14], [-2.855, 4.997, 14.422], [-10.853, 1.911, 14.362], [-5.127, 2.021, 14.446], [-8.597, 4.886, 14.525], [-1.974, 2.119, 14.913], [-11.812, 4.823, 15.246], [-7.954, 2.026, 15.427], [-5.822, 4.869, 15.462], [-3.889, 3.46, 16.365], [-9.883, 3.454, 16.368], [-3.93, 0.699, 16.404], [-9.885, 0.594, 16.457], [-1.899, 4.888, 17.473], [-11.931, 2.04, 17.404], [-5.892, 2.052, 17.568], [-7.898, 4.872, 17.603], [-2.873, 2.053, 18.459], [-8.906, 2.037, 18.524], [-4.886, 4.885, 18.526], [-10.927, 4.861, 18.483], [-0.894, 3.453, 19.572], [-6.889, 3.455, 19.65], [-0.899, 0.622, 19.578], [-6.89, 0.62, 19.664], [-10.932, 2.033, 20.612], [-4.874, 2.041, 20.664], [-8.91, 4.865, 20.642], [-2.873, 4.872, 20.652], [-11.926, 4.865, 21.651], [-5.876, 4.871, 21.705], [-1.903, 2.036, 21.676], [-7.88, 2.038, 21.7], [-9.913, 0.619, 22.659], [-3.89, 0.622, 22.743], [-9.912, 3.446, 22.673], [-3.887, 3.458, 22.75], [-7.9, 4.878, 23.809], [-1.903, 4.853, 23.834], [-5.87, 2.048, 23.876], [-11.918, 2.031, 23.791]]}, "structure_relaxed_in_r2scan": {"lattice_angstrom": [[0.0, 5.671, 0.0], [-12.029, 0.0, 0.0], [-3.006, -0.02, 42.25]], "species": ["Sn", "Sn", "Sn", "Sn", "Co", "Co", "Co", "Co", "Sn", "Sn", "Sn", "Sn", "Sn", "Sn", "Sn", "Sn", "As", "Ga", "Ga", "As", "As", "Ga", "As", "As", "As", "Ga", "Ga", "Ga", "Ga", "Ga", "Ga", "As", "As", "As", "Ga", "As", "Ga", "As", "Ga", "As", "Ga", "As", "Ga", "As", "Ga", "As", "Ga", "As", "Ga", "As", "Ga", "As", "Ga", "As", "Ga", "As", "Ga", "As", "Ga", "As", "Ga", "As", "Ga", "As", "Ga", "As", "Ga", "As", "Ga", "As", "Ga", "As", "Ga", "As", "Ga", "As", "As", "As", "As", "Ga", "Ga", "Ga", "Ga", "Ga", "Ga", "As", "As", "As", "Ga", "As", "As", "Ga", "Ga", "As", "Sn", "Sn", "Sn", "Sn", "Sn", "Sn", "Sn", "Sn", "Co", "Co", "Co", "Co", "Sn", "Sn", "Sn", "Sn", "Sn", "Sn", "Sn", "Sn", "Co", "Co", "Co", "Co", "Sn", "Sn", "Sn", "Sn", "Sn", "Sn", "Sn", "Sn", "Co", "Co", "Co", "Co", "Sn", "Sn", "Sn", "Sn"], "cartesian_positions_angstrom": [[-7.932, 4.879, -17.59], [-5.88, 2.069, -17.557], [-11.913, 2.036, -17.372], [-1.916, 4.907, -17.436], [-9.875, 0.576, -16.431], [-3.949, 0.699, -16.393], [-9.902, 3.455, -16.36], [-3.909, 3.447, -16.355], [-5.837, 4.863, -15.458], [-7.965, 2.041, -15.396], [-11.826, 4.83, -15.202], [-1.96, 2.126, -15.011], [-8.586, 4.896, -14.512], [-5.138, 2.006, -14.444], [-10.834, 1.91, -14.349], [-2.873, 4.997, -14.428], [0.019, 4.392, -12.131], [-1.952, 2.857, -12.135], [-5.909, 2.918, -11.988], [-8.092, 4.132, -11.972], [-3.942, 4.366, -11.978], [-10.174, 2.813, -11.874], [-6.004, 1.423, -10.043], [-1.959, 1.472, -10.064], [-10.055, 1.354, -9.962], [-8.019, 5.676, -10.041], [-0.035, 5.629, -10.032], [-3.951, 5.754, -9.987], [-6.014, 2.844, -8.025], [-1.998, 2.842, -8.025], [-10.024, 2.838, -8.01], [-8.014, 4.258, -8.028], [-4.004, 4.264, -8.027], [-0.004, 4.248, -8.01], [0.0, 0.0, -6.015], [-2.005, 1.418, -6.015], [-8.019, 0.0, -6.015], [-10.024, 1.418, -6.015], [-4.01, 0.0, -6.015], [-6.015, 1.418, -6.015], [-10.024, 2.835, -4.01], [0.0, 4.253, -4.01], [-6.015, 2.835, -4.01], [-8.019, 4.253, -4.01], [-2.005, 2.835, -4.01], [-4.01, 4.253, -4.01], [-8.019, 0.0, -2.005], [-10.024, 1.418, -2.005], [-4.01, 0.0, -2.005], [-6.015, 1.418, -2.005], [0.0, 0.0, -2.005], [-2.005, 1.418, -2.005], [-6.015, 2.835, 0.0], [-8.019, 4.253, 0.0], [-2.005, 2.835, 0.0], [-4.01, 4.253, 0.0], [-10.024, 2.835, 0.0], [-12.029, 4.253, 0.0], [-4.01, 0.0, 2.005], [-6.015, 1.418, 2.005], [0.0, 0.0, 2.005], [-2.005, 1.418, 2.005], [-8.019, 0.0, 2.005], [-10.024, 1.418, 2.005], [-2.005, 2.835, 4.01], [-4.01, 4.253, 4.01], [-10.024, 2.835, 4.01], [-12.029, 4.253, 4.01], [-6.015, 2.835, 4.01], [-8.019, 4.253, 4.01], [0.0, 0.0, 6.015], [-2.005, 1.418, 6.015], [-8.019, 0.0, 6.015], [-10.024, 1.418, 6.015], [-4.01, 0.0, 6.015], [-6.015, 1.418, 6.015], [-0.007, 4.245, 8.009], [-4.008, 4.263, 8.029], [-8.016, 4.256, 8.028], [-10.027, 2.836, 8.012], [-2.002, 2.839, 8.028], [-6.017, 2.84, 8.029], [-3.956, 5.745, 9.996], [-0.042, 5.623, 10.033], [-8.024, 5.671, 10.044], [-10.061, 1.348, 9.964], [-1.966, 1.468, 10.069], [-6.008, 1.418, 10.051], [-10.184, 2.803, 11.879], [-3.946, 4.364, 11.997], [-8.099, 4.118, 11.968], [-5.912, 2.91, 12.002], [-1.954, 2.858, 12.139], [0.014, 4.39, 12.134], [-2.874, 4.989, 14.459], [-10.836, 1.907, 14.359], [-5.147, 1.996, 14.474], [-8.586, 4.891, 14.512], [-1.967, 2.117, 15.036], [-11.832, 4.822, 15.218], [-7.966, 2.04, 15.43], [-5.841, 4.854, 15.49], [-3.911, 3.438, 16.392], [-9.906, 3.448, 16.372], [-3.951, 0.687, 16.431], [-9.881, 0.567, 16.438], [-1.919, 4.888, 17.47], [-11.918, 2.018, 17.383], [-5.87, 2.06, 17.596], [-7.928, 4.865, 17.602], [-2.873, 2.058, 18.469], [-8.893, 2.037, 18.502], [-4.906, 4.884, 18.55], [-10.945, 4.852, 18.461], [-0.897, 3.447, 19.549], [-6.891, 3.46, 19.642], [-0.904, 0.625, 19.544], [-6.889, 0.63, 19.64], [-10.946, 2.037, 20.59], [-4.88, 2.042, 20.654], [-8.905, 4.871, 20.621], [-2.873, 4.874, 20.635], [-11.916, 4.867, 21.616], [-5.87, 4.878, 21.683], [-1.916, 2.035, 21.65], [-7.889, 2.041, 21.663], [-9.914, 0.631, 22.628], [-3.892, 0.629, 22.746], [-9.912, 3.444, 22.64], [-3.89, 3.455, 22.734], [-7.925, 4.879, 23.751], [-1.913, 4.849, 23.796], [-5.874, 2.056, 23.824], [-11.907, 2.03, 23.766]]}}], "notes_on_the_results": {"notes": ["the calculated gap is 0.2 to 0.4 eV narrower than the measured one"]}, "run_times": ["structure search with the learned potential PET-MAD (134 atoms): 534 s on 16 vCPUs (AMD EPYC).", "r²SCAN relaxation in our DFT code (134 atoms): 198 s on 16 vCPUs (Intel Xeon).", "r²SCAN single point in our DFT code (134 atoms): 1,492 s on 16 vCPUs (Intel Xeon)."]}